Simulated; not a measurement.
{"material": "amorphous Zn₆₅Ga₂₃Al₁₂ oxide", "family": "amorphous oxide semiconductors", "design": {"base": "Zn", "second": "Al", "second_percent": 12, "third": "Ga", "third_percent": 23, "fourth": null, "fourth_percent": 0}, "nominal_atomic_percent": {"Al": 5.52, "Ga": 10.57, "O": 54.02, "Zn": 29.89}, "method": "One cell of this glass, which learned potentials quenched from the melt and DFT then relaxed. One cell's values scatter about the glass's. Springs kept the hot anions from pairing. So fast a quench leaves more disorder than a real glass has, and the composition may really crystallise or unmix. VASP then calculated the cells in r²SCAN+rVV10 at one k-point, without spin. A cell counts as relaxed if no force is over 0.15 eV/Å. A learned potential proposes how the ions follow a strain or a field, and directions in which it slides are pinned. That can leave one cell's modulus a fifth too high. The moduli are Voigt's averages, an upper bound. Neighbours are counted within 1.32 times the cation's usual distance to its three nearest anions, and their means are over the cations. The mean bond length averages each kind of bond's median. The formation energy is from the elements' crystals and molecules, whose runs had their own cutoff and k-meshes, with no correction. The electrons' responses are plain r²SCAN's. The spectrum is of independent electrons on a finer mesh, with the empty bands raised by HSE06's shift. Tauc's line is fitted where α is 30,000 to 200,000 per cm, and no gap is given where it ends well below the cells' lowest transitions. The index is at 633 nm, from ε∞ in a finite field, with that spectrum's dispersion.", "check_against_measurements": {"summary": "Against measurements on dense films and bulk glasses of oxides and oxynitrides, this method's mean error, and its root-mean-square error in a change, were: density 1% low and 5% (45 cases); Young's modulus 18% low and 21% (29 cases); index 1% high and 3% (34 cases); dielectric constant κ 3% low and 37% (76 cases); Tauc gap 13% low and 23% (31 cases, and 1 with no value). Over amorphous materials of all sorts, they were 1% high and 2% for 50 bond lengths, and 1% high and 13% for 53 coordination numbers. No formation energy or thermal conductivity was compared.", "properties": {"density": {"bar": "met", "least_change_taken_as_resolved": "12%"}, "Young's modulus": {"bar": "missed, with an error in a change of 21% (23% among films), against a bar of 11% and 64% for predicting no change", "least_change_taken_as_resolved": "26%"}, "refractive index": {"bar": "missed, with an error in a change of 4.1% among films, against a bar of 3.5% and 19% for predicting no change", "least_change_taken_as_resolved": "7%"}, "dielectric constant κ": {"bar": "missed, with an error in a change of 37% (45% among films), against a bar of 15% and 90% for predicting no change", "least_change_taken_as_resolved": "57%"}, "mean bond length": {"bar": "missed, with an error in a change of 2.7% among films, against a bar of 2% and 22% for predicting no change", "least_change_taken_as_resolved": "4%"}, "mean coordination number": {"bar": "missed, with an error in a change of 13% (15% among films), against a bar of 10% and 69% for predicting no change", "least_change_taken_as_resolved": "17%"}}}, "atoms_in_the_cell": {"Al": 6, "Ga": 10, "O": 54, "Zn": 30}, "density_g_per_cm3": 5.243, "youngs_modulus_gpa": 91.297, "mean_coordination": 4.348, "mean_bond_length_angstrom": 1.944, "formation_energy_ev_per_atom": -1.913, "bulk_modulus_gpa": 103.068, "shear_modulus_gpa": 33.754, "failures": [], "structure_from_the_learned_potential": {"cubic_cell_side_angstrom": 10.549, "positions_angstrom": {"Al": [[8.022, 10.193, 4.183], [8.032, 7.305, 4.361], [4.592, 0.65, 5.728], [1.833, 3.784, 9.223], [10.285, 4.135, 6.824], [1.354, 8.248, 8.12]], "Ga": [[4.554, 7.416, 1.807], [7.015, 7.334, 9.911], [4.342, 2.97, 2.879], [1.231, 3.353, 3.214], [6.792, 9.54, 7.855], [8.774, 1.919, 8.715], [0.448, 0.2, 3.073], [7.429, 2.373, 2.963], [8.946, 7.084, 1.48], [0.344, 6.787, 5.241]], "O": [[7.497, 6.448, 5.777], [4.224, 9.955, 4.558], [6.464, 3.218, 6.767], [9.234, 5.128, 7.931], [0.362, 7.779, 9.492], [4.152, 2.177, 4.809], [8.584, 5.92, 0.068], [2.733, 7.249, 7.695], [4.685, 9.265, 1.628], [8.145, 0.191, 8.643], [8.081, 8.16, 8.399], [0.974, 1.783, 2.25], [6.733, 0.901, 4.014], [5.737, 8.786, 9.335], [0.87, 4.777, 10.303], [5.96, 3.698, 3.491], [7.807, 3.654, 1.632], [4.927, 3.614, 0.941], [7.085, 8.737, 4.019], [0.079, 4.523, 2.379], [8.735, 0.114, 5.713], [5.556, 8.386, 6.741], [7.876, 8.404, 0.757], [0.151, 7.601, 6.878], [5.009, 1.169, 9.755], [0.706, 9.928, 7.79], [8.65, 2.795, 4.289], [2.746, 9.368, 9.483], [1.962, 6.854, 4.485], [1.331, 4.161, 7.566], [8.135, 6.193, 2.974], [2.8, 7.04, 1.429], [6.211, 5.947, 8.714], [7.227, 2.875, 9.17], [6.042, 0.486, 6.803], [4.35, 5.33, 5.993], [3.306, 0.939, 6.946], [9.22, 10.408, 2.915], [3.478, 4.425, 9.06], [9.66, 7.997, 4.541], [0.169, 7.358, 1.676], [9.854, 2.571, 10.005], [10.073, 5.171, 5.387], [0.956, 3.007, 5.009], [9.444, 2.548, 7.048], [5.761, 6.429, 0.77], [4.072, 1.342, 2.059], [7.195, 1.062, 1.452], [2.074, 2.068, 9.741], [0.891, 0.27, 4.869], [10.327, 10.241, 0.194], [2.921, 4.152, 3.092], [1.684, 9.621, 2.283], [4.902, 6.884, 3.537]], "Zn": [[3.336, 10.293, 2.915], [10.162, 6.025, 9.421], [7.376, 4.482, 8.092], [7.517, 1.789, 5.936], [1.215, 8.799, 0.421], [5.804, 0.094, 2.386], [5.281, 3.736, 5.393], [5.688, 1.95, 8.16], [8.548, 10.228, 1.035], [3.503, 5.723, 4.234], [6.512, 2.51, 0.344], [4.892, 5.099, 10.097], [2.249, 0.465, 8.477], [2.993, 5.358, 7.381], [4.213, 8.235, 8.231], [5.265, 8.36, 4.774], [9.453, 4.049, 0.652], [4.494, 9.952, 10.341], [2.253, 1.813, 5.638], [1.372, 5.733, 1.326], [1.627, 7.814, 2.928], [3.734, 2.198, 0.218], [6.553, 5.123, 2.106], [9.183, 4.597, 3.738], [10.383, 9.553, 6.024], [0.556, 1.448, 0.351], [10.024, 1.696, 5.293], [8.805, 6.897, 7.135], [5.83, 6.421, 6.764], [9.609, 9.439, 9.047]]}}, "structure_relaxed_by_dft": {"cubic_cell_side_angstrom": 10.528, "positions_angstrom": {"Al": [[7.997, 10.173, 4.186], [8.002, 7.29, 4.337], [4.597, 0.649, 5.714], [1.839, 3.766, 9.194], [10.272, 4.11, 6.779], [1.358, 8.231, 8.101]], "Ga": [[4.554, 7.403, 1.796], [7.013, 7.315, 9.882], [4.324, 2.972, 2.872], [1.208, 3.36, 3.231], [6.787, 9.528, 7.839], [8.748, 1.913, 8.709], [0.438, 0.193, 3.06], [7.409, 2.363, 2.962], [8.933, 7.071, 1.468], [0.345, 6.777, 5.222]], "O": [[7.472, 6.425, 5.748], [4.202, 9.927, 4.557], [6.443, 3.233, 6.76], [9.229, 5.108, 7.895], [0.371, 7.759, 9.47], [4.137, 2.17, 4.792], [8.564, 5.911, 0.045], [2.734, 7.238, 7.666], [4.673, 9.251, 1.64], [8.124, 0.181, 8.659], [8.079, 8.136, 8.37], [0.981, 1.786, 2.26], [6.702, 0.894, 4.025], [5.736, 8.77, 9.322], [0.878, 4.755, 10.276], [5.95, 3.694, 3.49], [7.789, 3.657, 1.641], [4.905, 3.617, 0.952], [7.059, 8.722, 3.999], [0.066, 4.521, 2.372], [8.713, 0.09, 5.72], [5.548, 8.371, 6.726], [7.861, 8.396, 0.749], [0.152, 7.592, 6.862], [5.001, 1.184, 9.742], [0.719, 9.912, 7.781], [8.634, 2.774, 4.297], [2.759, 9.338, 9.471], [1.977, 6.869, 4.484], [1.33, 4.146, 7.542], [8.104, 6.182, 2.955], [2.796, 7.029, 1.413], [6.196, 5.935, 8.683], [7.203, 2.876, 9.159], [6.041, 0.495, 6.79], [4.333, 5.321, 5.972], [3.331, 0.958, 6.949], [9.18, 10.412, 2.913], [3.485, 4.397, 9.028], [9.63, 7.981, 4.513], [0.179, 7.327, 1.672], [9.826, 2.564, 10.003], [10.054, 5.158, 5.356], [0.946, 3.009, 5.036], [9.418, 2.532, 7.032], [5.758, 6.415, 0.756], [4.068, 1.335, 2.053], [7.166, 1.059, 1.454], [2.068, 2.059, 9.723], [0.9, 0.266, 4.861], [10.316, 10.214, 0.202], [2.898, 4.162, 3.081], [1.68, 9.601, 2.268], [4.916, 6.845, 3.522]], "Zn": [[3.314, 10.293, 2.919], [10.157, 6.002, 9.383], [7.375, 4.477, 8.087], [7.509, 1.807, 5.937], [1.243, 8.768, 0.417], [5.793, 0.077, 2.413], [5.272, 3.739, 5.376], [5.651, 1.967, 8.135], [8.523, 10.222, 1.014], [3.492, 5.713, 4.219], [6.48, 2.497, 0.345], [4.884, 5.092, 10.069], [2.26, 0.464, 8.464], [2.971, 5.345, 7.352], [4.211, 8.224, 8.225], [5.242, 8.33, 4.768], [9.424, 4.047, 0.651], [4.506, 9.942, 10.331], [2.262, 1.81, 5.629], [1.388, 5.706, 1.315], [1.62, 7.798, 2.914], [3.713, 2.196, 0.226], [6.522, 5.122, 2.115], [9.131, 4.59, 3.72], [10.369, 9.529, 6.021], [0.558, 1.444, 0.361], [10.008, 1.669, 5.288], [8.785, 6.876, 7.102], [5.807, 6.403, 6.751], [9.594, 9.403, 9.042]]}}, "run_times": ["melt and quench on the learned potential PET-MAD-S 1.6 (with VASP's single points, to correct its pressure), 6 runs (98 to 100 atoms): 3,153 to 4,963 s each on 16 vCPUs (AMD EPYC, Intel Xeon).", "r²SCAN+rVV10 relaxation in VASP, 6 runs (98 to 100 atoms): 602 to 2,601 s each on 16 vCPUs (AMD EPYC, Intel Xeon).", "r²SCAN response to a field in VASP, 4 runs (98 to 100 atoms): 2,168 to 2,920 s each on 16 vCPUs (AMD EPYC).", "r²SCAN+rVV10 force constants in VASP, 4 runs (98 to 100 atoms): 1,247 to 1,593 s each on 16 vCPUs (AMD EPYC).", "r²SCAN+rVV10 elastic constants in VASP, 6 runs (98 to 100 atoms): 1,877 to 2,953 s each on 16 vCPUs (AMD EPYC, Intel Xeon).", "HSE06 levels in VASP, 4 runs (98 to 100 atoms): 233 to 369 s each on 16 vCPUs (AMD EPYC, Intel Xeon).", "r²SCAN optical spectrum in VASP, 4 runs (98 to 100 atoms): 1,551 to 2,972 s each on 16 vCPUs (AMD EPYC)."]}